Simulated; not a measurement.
{"formula": "Rb2NdPuO6", "space_group": "Fm-3m", "property": "effective masses", "method": {"name": "r²SCAN without spin–orbit coupling or phonons, as the bare bands' conductivity masses, averaged over each edge's carriers at 300 K", "program": "Our DFT code and BoltzTraP2 26.3.1"}, "notes": ["The distance to the next band is the least at one k-point, among the states within 0.1 eV of the edge.", "The masses are averaged over magnetic domains.", "Real 4f levels, which are left out, can lie within the gap, and then take the place of a band edge.", "The moments are held in their order, which a real crystal may have lost at 300 K. Another order, even of nearly the same energy, can halve or double a heavy mass.", "In reality an actinide's 5f bands are much changed by spin–orbit coupling and by correlation, which are left out, so the figures for any edge that is made of them are only a rough guide.", "The remaining notes are on the crystal's structure and ground state.", "Nd is calculated as trivalent, with its 4f electrons held in the core, so their moment and levels are left out. Its PAW file is pslibrary's, regenerated with an added f projector that was set by agreement with VASP.", "A partly filled 5f shell has several states in r²SCAN, and a calculation can end in one that is up to 0.1 eV per atom above the lowest, with another gap and another ranking of the magnetic orders.", "r²SCAN puts the filled 5f levels of plutonium too high and the empty ones too low, so the real gap may be much wider than r²SCAN's, as it was by 1.5 to 2 eV in our tests of three dioxides.", "With spin–orbit coupling a gap in r²SCAN is usually too narrow, so it needn't be nearer the real one than the gap without.", "The ground state's values with spin–orbit coupling are our DFT code's without it, plus the changes that VASP finds in r²SCAN, since our DFT code can't add it with our PAW files that hold 4f electrons in the core.", "r²SCAN can choose the wrong magnetic order, or give one to a crystal that really has none."], "caution": "Some of these results are doubtful; see the notes after them.", "structure": {"cell": {"a": 8.741}, "sites": [["Rb", "8c", 0.25, 0.25, 0.25], ["Nd", "4a", 0, 0, 0], ["Pu", "4b", 0.5, 0.5, 0.5], ["O", "24e", 0.2703, 0, 0]], "relaxed_in": "r²SCAN", "starting_structure": "a calculated one from the Alexandria database"}, "values": {"electron_mass_mₑ": 11, "electron_density_of_states_mass_mₑ": 18, "effective_density_of_conduction_states_at_300_K_per_cm3": 1.9e+21, "distance_to_the_next_conduction_band_of_its_spin_eV": 0.0, "hole_mass_mₑ": 4.4, "hole_density_of_states_mass_mₑ": 26, "effective_density_of_valence_states_at_300_K_per_cm3": 3.4e+21, "distance_to_the_next_valence_band_of_its_spin_eV": 0.0}, "ground_state": {"method": "r²SCAN", "program": "our DFT code", "energy_above_hull_meV_per_atom": 0, "magnetic_order_without_4f_moments": "antiferromagnetic"}, "notes_on_the_results": {"notes": ["Two bands of one spin meet at the conduction bottom, to within 5 meV.", "The magnetic cell is twice as large as the crystal's primitive cell. That folds the bands, so the next band can be the same one, brought from another wavevector.", "The remaining notes are on the crystal's structure and ground state.", "The ground state's moments on plutonium are the spins alone, without the orbital moments that spin–orbit coupling brings. The real moments on plutonium, and their order, may be quite different, or they may vanish.", "The ground state's band edges weren't searched for again with spin–orbit coupling, so its gap with that may be too wide."], "on_the_method": {"known_error": "We have no test on magnets or on bands as narrow as its electrons' and holes', whose masses depend strongly on the functional, and whose real carriers often hop as small polarons."}}, "run_times": {"this_property": ["Our DFT code, r²SCAN single point with band energies, 5 runs (20 atoms, 108 k-points, spin-polarised): from 17 s (bands at 28 k-points) to 1.7 min (bands at 320 k-points) on 16 vCPUs (Intel Xeon), summing to 6.2 min.", "BoltzTraP2, band interpolation and Boltzmann transport (20 atoms, 38 bands, 433 irreducible k-points): 11 s on 4 vCPUs (AMD EPYC).", "Together these used 99 vCPU-minutes."]}}